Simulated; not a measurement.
{"formula": "PdSnS", "space_group": "Pca2_1", "property": "elastic stiffness", "method": {"name": "r²SCAN, from the stresses under strains of about 1% with the atoms relaxed, at 0 K", "program": "dft", "known_error": "In our tests of r²SCAN on semiconductors and insulators without moments, the bulk modulus was typically 6% from the measured one (167 crystals), and the shear modulus 4%, mostly too high (57). The strained cells have tetrahedra with Blöchl's correction."}, "notes": ["The constants are the independent ones, in Voigt's notation, with x along a and y in the plane of a and b.", "The first three moduli are a polycrystal's, as Hill's means of Reuss's and Voigt's bounds, and they give the sound speeds and the Debye temperature. The hydrostatic bulk modulus is a single crystal's, in the limit of zero pressure. The minimum conductivity is Cahill's estimate of what vibrations alone would carry in the same solid fully disordered, at high temperature, and isn't the crystal's.", "An elastically stable crystal can still have unstable vibrations.", "The values leave out spin–orbit coupling."], "caution": "The crystal's structure or ground state is in some doubt; see the notes after the results.", "values": {"bulk_modulus_GPa": 104, "shear_modulus_GPa": 50.5, "young_modulus_GPa": 131, "poisson_ratio": 0.29, "elastically_stable": true, "elastic_constants_GPa": {"C11": 191, "C12": 63.3, "C13": 59.9, "C22": 196, "C23": 55.3, "C33": 195, "C44": 38.9, "C55": 45.6, "C66": 41.1}, "density_g_per_cm3": 7.26, "hydrostatic_bulk_modulus_GPa": 104, "bulk_modulus_bounds_GPa": [104, 104], "shear_modulus_bounds_GPa": [49.1, 52.0], "universal_anisotropy_index": 0.29, "bulk_over_shear_modulus": 2.06, "young_moduli_along_x_y_z_GPa": [161, 168, 169], "linear_compressibilities_along_x_y_z_per_TPa": [3.16, 3.17, 3.27], "longitudinal_sound_speed_km_per_s": 4.86, "transverse_sound_speed_km_per_s": 2.64, "mean_sound_speed_km_per_s": 2.94, "debye_temperature_K": 325, "minimum_lattice_thermal_conductivity_W_per_m_K": 0.78}, "structure": {"cell": {"a": 6.181, "b": 6.186, "c": 6.15}, "sites": [["Pd", "4a", 0.0062, 0.2346, 0], ["Sn", "4a", 0.1128, 0.6354, 0.1096], ["S", "4a", 0.1228, 0.1299, 0.3764]], "relaxed_in": "r²SCAN", "starting_structure": "a calculated one from the Open Quantum Materials Database"}, "ground_state": {"method": "r²SCAN", "program": "dft", "energy_above_hull_meV_per_atom": 0, "magnetic_order": "none"}, "notes_on_the_results": {"notes": ["The remaining notes are on the crystal's structure and ground state.", "In r²SCAN, a gap as narrow as this crystal's is often half the real one, or less."]}, "run_times": {"this_property": ["r²SCAN relaxation in a fixed cell for the elastic constants, 6 runs (12 atoms, 11×11×11 k-mesh): from 71 s to 3.5 min (both of those: 4 steps) on 16 vCPUs (Intel Xeon), summing to 13 min."]}}